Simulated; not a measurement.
{"formula": "IrSF", "space_group": "P3m1", "property": "infrared spectrum", "method": {"name": "r²SCAN+rVV10, from the harmonic vibrations at Γ and the Born charges, with the response to a field in r²SCAN", "program": "dft", "known_error": "In our tests of r²SCAN on 200 measured infrared and Raman lines of 41 crystals, half of the frequencies were within 1.6% and nine in ten within 7%, soft ones worst, but no intensity was compared with a measurement."}, "notes": ["By symmetry, the optical modes are 2A1 + 2E, seen in both Raman and infrared spectra.", "Only a few kinds of bond are examined in naming a mode's motion, so it may also stretch others.", "The lines are at their harmonic, transverse frequencies. Stability away from Γ wasn't calculated. Intensities are areas, averaged over directions and for a mole of the formula as it's written. A relative one has the largest as 100. Brackets give the direction of the field that is absorbed. Only the main shares of the kinetic energy are given.", "The values leave out spin–orbit coupling.", "The remaining notes are on the crystal's structure and ground state.", "In our tests on compounds of Rh, Ir, Pd, Pt or Au with oxygen or a halogen, the gap in r²SCAN+rVV10 was typically 30 to 50% narrower than HSE06's, which may itself be too wide.", "With spin–orbit coupling a gap in r²SCAN+rVV10 is usually too narrow, so it needn't be nearer the real one than the gap without."], "structure": {"cell": {"a": 3.35, "c": 4.697}, "sites": [["Ir", "1a", 0, 0, 0], ["S", "1b", "1/3", "2/3", 0.241], ["F", "1c", "2/3", "1/3", 0.7481]], "relaxed_in": "r²SCAN+rVV10", "starting_structure": "a calculated one from the Alexandria database"}, "values": {"infrared_active_lines": 4, "strongest_line_cm-1": 249, "its_intensity_km_per_mol": 831, "total_intensity_km_per_mol": 1065, "highest_polar_longitudinal_frequency_cm-1": 473, "lines": [{"frequency_cm-1": 249, "symmetry": "E (⊥ c)", "relative_intensity": 100, "raman_active": true, "kinetic_energy": "F 91%", "motion": "stretches Ir–F"}, {"frequency_cm-1": 325, "symmetry": "A1 (∥ c)", "relative_intensity": 9, "raman_active": true, "kinetic_energy": "F 91%", "motion": "stretches Ir–F"}, {"frequency_cm-1": 404, "symmetry": "E (⊥ c)", "relative_intensity": 19, "raman_active": true, "kinetic_energy": "S 82%, Ir 16%", "motion": "stretches Ir–S"}, {"frequency_cm-1": 473, "symmetry": "A1 (∥ c)", "relative_intensity": 0, "raman_active": true, "kinetic_energy": "S 83%, Ir 16%", "motion": "stretches Ir–S"}]}, "ground_state": {"method": "r²SCAN+rVV10", "program": "dft", "energy_above_hull_meV_per_atom": 23, "magnetic_order": "none"}, "notes_on_the_results": {"notes": ["The Born charges, as means over directions and each element's atoms, are 0.42 for Ir, 1.67 for S and −2.09 for F. A line's dipole needn't follow from the mean Born charges, since their principal values run from 0.52 to 2.25 for S and from −2.58 to −1.11 for F."]}, "run_times": {"this_property": ["r²SCAN+rVV10 finite-difference Γ-point phonons with their ground state (3 atoms, 384 k-points): 17 s on 4 vCPUs (Intel Xeon).", "r²SCAN DFPT permittivity and Born charges with their ground state (3 atoms, 384 k-points, further k-points of its own for the field's response): 13 s on 4 vCPUs (Intel Xeon).", "Together these used 2.0 vCPU-minutes."]}}